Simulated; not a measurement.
{"formula": "CaPd4", "space_group": "I4/m", "property": "Bader charges", "method": {"name": "r²SCAN, with Bader's analysis of the density", "program": "our DFT code", "known_error": "In our tests on over 100 crystals, our DFT code's and VASP's mean charges of an element differed by 0.01 e in the median, and by about 0.3 e at most, in perchlorates, where our DFT code's match a calculation with all the electrons."}, "notes": ["A Bader charge is not an oxidation state: in a salt it's usually smaller, and in an alloy it also counts how the atoms share the space.", "Our own script averages the atoms' charges, and gives any maximum of the density on a bond between two like atoms of a non-metal or metalloid to those atoms.", "Electrons between the atoms, as in an electride, count as an atom's unless the density has a maximum there."], "values": {"mean_charges_e": {"Ca": 1.33, "Pd": -0.33}, "mean_basin_volumes_Å3": {"Ca": 11.3, "Pd": 18.0}}, "structure": {"cell": {"a": 6.316, "c": 4.184}, "sites": [["Ca", "2a", 0, 0, 0], ["Pd", "8h", 0.1941, 0.4082, 0]], "relaxed_in": "r²SCAN", "starting_structure": "a calculated one from the Alexandria database"}, "ground_state": {"method": "r²SCAN", "program": "our DFT code", "energy_above_hull_meV_per_atom": 58, "magnetic_order": "none"}, "run_times": {"this_property": ["Our DFT code, r²SCAN single point with Bader charges (5 atoms, 1,215 k-points): 16 s on 4 vCPUs (AMD EPYC)."]}}